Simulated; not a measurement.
{"formula": "GdTi2O5", "space_group": "Pbam", "property": "electric field gradients and quadrupole couplings", "method": {"name": "r²SCAN+U (U = 1.4 eV on Ti)", "program": "dft", "known_error": "In our tests on 74 crystals, none a known magnet or with a U, 83 quadrupole couplings lay typically 10% from the measured ones, but small ones can be far off, and in four salts with nearly degenerate d orbitals Fe's Mössbauer splittings were mostly 1.6 to 3 times too large."}, "notes": ["The gradients are for atoms at rest. Vzz is the tensor's principal value of largest size. A coupling is the size of eQVzz/h, for the isotope's tabulated quadrupole moment Q (Stone, IAEA, INDC(NDS)-0833, 2021). A site's number counts its element's sites in the structure's order.", "Spin–orbit coupling is left out, which can move the gradients at and beside Gd. In our tests it moved some heavy elements' by next to nothing, and Bi's in Bi₂Se₃ by over half.", "The gradient at Gd is less sure than the known error says: in our tests on three metals, Gd's was 0.4 to 1.6 times the measured one.", "The gradients are those of the magnetic state, whose order, uneven filling of the orbitals or slight distortion can give a site a gradient or an asymmetry that the structure's symmetry forbids. Where it makes a site's atoms differ, the largest is given. An NQR line leaves out the hyperfine field of that order, which would split it.", "The remaining notes are on the crystal's structure and ground state.", "In our tests on oxides, the gap in r²SCAN with a U missed measured ones by 0.5 eV on average, and was about as often too wide as too narrow.", "r²SCAN+U can choose the wrong magnetic order, or give one to a crystal that really has none."], "caution": "Some of these results are doubtful; see the notes after them.", "values": {"sites": {"Gd": {"Vzz_1e21_V_per_m2": 14.1, "asymmetry": 0.99, "isotope": "155Gd", "quadrupole_coupling_size_MHz": 433, "highest_NQR_line_MHz": 249}, "Ti1": {"Vzz_1e21_V_per_m2": 5.19, "asymmetry": 0.14, "Vzz_axis": "at 14° to its shortest bond (to O)", "isotope": "49Ti", "quadrupole_coupling_size_MHz": 31.0, "highest_NQR_line_MHz": 6.63}, "Ti2": {"Vzz_1e21_V_per_m2": 4.22, "asymmetry": 0.66, "Vzz_axis": "towards a neighbouring O", "isotope": "49Ti", "quadrupole_coupling_size_MHz": 25.2, "highest_NQR_line_MHz": 5.16}, "O1": {"Vzz_1e21_V_per_m2": -2.09, "asymmetry": 0.12, "isotope": "17O", "quadrupole_coupling_size_MHz": 1.29, "highest_NQR_line_MHz": 0.386}, "O2": {"Vzz_1e21_V_per_m2": 2.07, "asymmetry": 0.57, "isotope": "17O", "quadrupole_coupling_size_MHz": 1.28, "highest_NQR_line_MHz": 0.364}, "O3": {"Vzz_1e21_V_per_m2": 1.8, "asymmetry": 0.02, "isotope": "17O", "quadrupole_coupling_size_MHz": 1.11, "highest_NQR_line_MHz": 0.334}, "O4": {"Vzz_1e21_V_per_m2": -1.81, "asymmetry": 0.27, "isotope": "17O", "quadrupole_coupling_size_MHz": 1.12, "highest_NQR_line_MHz": 0.332}}}, "structure": {"cell": {"a": 7.611, "b": 8.592, "c": 5.857}, "sites": [["Gd", "4g", 0.1439, 0.331, 0], ["Ti", "4e", 0, 0, 0.2474], ["Ti", "4h", 0.1161, 0.6456, 0.5], ["O", "4f", 0, 0.5, 0.2822], ["O", "4g", 0.1732, 0.0593, 0], ["O", "4h", 0.1633, 0.087, 0.5], ["O", "8i", 0.1088, 0.7905, 0.2501]], "relaxed_in": "r²SCAN+U (U = 1.4 eV on Ti)", "starting_structure": "a guess, made by putting other elements into another crystal's structure, and relaxing or resizing it with learned potentials"}, "ground_state": {"method": "r²SCAN+U", "program": "dft", "energy_above_hull_meV_per_atom": 0, "magnetic_order": "antiferromagnetic", "kind_of_order_is_decided_in_this_method": false}, "notes_on_the_results": {"notes": ["Where the asymmetry is near 1, Vzz's sign and axis say little.", "The remaining notes are on the crystal's structure and ground state.", "The magnetic order is undecided, since the lowest states are too close to rank with confidence.", "The electrons with a U may settle in several states, and this is the lowest that a search found in this cell."]}, "run_times": {"this_property": ["r²SCAN+U single point with electric field gradients (32 atoms, 112 k-points, spin-polarised): 1.7 min on 16 vCPUs (AMD EPYC)."]}}